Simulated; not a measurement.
{"formula": "AgF2", "space_group": "Pbcn", "property": "magnetic ground state among collinear orders", "method": {"name": "r²SCAN+rVV10", "program": "dft", "known_error": "On insulators without a U in our tests, it told rightly whether a magnet has a net moment or is an antiferromagnet in 124 of 135, missed measured ordered moments by 0.4 μB on average, and gave an order to 9 of 22 that really have none. Its competing phases and elements may have used one too. Put on one zero, their energies agreed within 0.13 meV per atom in nine of ten, but about one magnetic run in fifty ended in another state."}, "notes": ["The moments are spins alone, and a site's is that within a sphere whose radius is about 0.4 of its atom's shortest bond.", "Without a U, the gap in r²SCAN+rVV10 of a compound with moments on an open d shell can be several times too narrow."], "caution": "Some of these results are doubtful; see the notes after them.", "values": {"magnetic_order": "antiferromagnetic", "kind_of_order_is_decided_in_this_method": true, "net_moment_μB_per_formula_unit": 0.0, "site_moments_μB": {"Ag": [0.47, -0.47]}, "list_of_orders": [{"order": "the ground state's order (spins opposed in all of the Ag–Ag pairs at 3.21 Å, none at 3.40 Å, all at 3.66 Å, all at 3.83 Å, all of the bridged Ag–Ag pairs at 4.04 Å and all of the Ag–Ag pairs at 4.72 Å)", "energy_meV_per_magnetic_atom": -58}, {"order": "spins opposed in all of the Ag–Ag pairs at 3.21 Å, none at 3.40 Å, none at 3.66 Å, all at 3.83 Å, all of the bridged Ag–Ag pairs at 4.04 Å and all of the Ag–Ag pairs at 4.72 Å", "energy_meV_per_magnetic_atom": -58}, {"order": "spins opposed in half of the Ag–Ag pairs at 3.21 Å, half at 3.40 Å, half at 3.66 Å, all at 3.83 Å, half of the bridged Ag–Ag pairs at 4.04 Å and half of the Ag–Ag pairs at 4.72 Å", "energy_meV_per_magnetic_atom": -43}, {"order": "parallel spins", "energy_meV_per_magnetic_atom": 0}]}, "structure": {"cell": {"a": 5.451, "b": 9.987, "c": 5.693}, "sites": [["Ag", "8d", 0.1975, 0.1299, 0.0451], ["F", "4c", 0, 0.2737, 0.25], ["F", "4c", 0, 0.7997, 0.25], ["F", "8d", 0.2145, 0.4533, 0.8704]], "relaxed_in": "r²SCAN+rVV10", "starting_structure": "a calculated one from the Materials Cloud three-dimensional crystals database, as copied in the data set Massive Atomic Diversity"}, "ground_state": {"method": "r²SCAN+rVV10", "program": "dft", "energy_above_hull_meV_per_atom": 47}, "notes_on_the_results": {"notes": ["By their coarse meshes of k-points, the list's energies can be several meV off.", "The crystal's relaxation moved far from the starting structure.", "The crystal lies 47 meV per atom above another structure of this formula, a measured one (COD 1509321) in space group Pbca.", "Spins are opposed in all of the Ag–Ag pairs at 3.17 Å and in none at 3.41 Å. The pairs that F bridges at over 140° are Ag–F–Ag at 3.99 Å (141°), all opposed.", "This is the lowest state found from 32 collinear starts. The list's distances and energies, per Ag, are from rougher runs with fewer k-points, on the structure relaxed from parallel spins. With the two compared states relaxed and with the full k-points, this state lies 58 meV per Ag below parallel spins. The list leaves out further states, from −41 up. In the list, the state at 0 is a metal."]}}